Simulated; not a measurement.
{"formula": "ZnPtF6", "space_group": "R-3", "property": "spin–orbit splittings at the band edges", "method": {"name": "r²SCAN with spin–orbit coupling", "program": "dft", "known_error": "In our tests on 11 semiconductors with no atom heavier than tellurium, r²SCAN's split-off energies were typically 5% under the measured ones (in Carrier and Wei, arXiv:cond-mat/0403409), while its gaps are usually too narrow, and its spin splittings have had only one test against measurement (Sakano et al., arXiv:1205.3005)."}, "notes": ["The bands, and so the gap, were made self-consistent with spin–orbit coupling, with no atom moved.", "The crystal has an inversion, which with time reversal keeps every level twofold, so no band's spins are split.", "Coordinates of k are in the reciprocal axes of the conventional cell.", "The remaining notes are on the crystal's structure and ground state.", "In our tests on compounds of Rh, Ir, Pd, Pt or Au with oxygen or a halogen, the gap in r²SCAN was typically 30 to 50% narrower than HSE06's, which may itself be too wide.", "With spin–orbit coupling a gap in r²SCAN is usually too narrow, so it needn't be nearer the real one than the gap without."], "caution": "Some of these results are doubtful; see the notes after them.", "values": {"r²SCAN_gap_without_the_coupling_eV": 2.71, "r²SCAN_gap_with_the_coupling_eV": 2.6, "valence_top_at": "Γ", "conduction_bottom_at": "zone-boundary point k = (0, 0.5, 1)", "valence_spin_splitting_meV": 0, "valence_spin_splitting_coefficient_α_eV_Å": 0, "conduction_spin_splitting_meV": 0, "conduction_spin_splitting_coefficient_α_eV_Å": 0}, "structure": {"cell": {"a": 4.971, "c": 13.79}, "sites": [["Zn", "3a", 0, 0, 0], ["Pt", "3b", 0, 0, 0.5], ["F", "18f", 0.0084, 0.3556, 0.2488]], "relaxed_in": "r²SCAN", "starting_structure": "a measured one from the Crystallography Open Database"}, "ground_state": {"method": "r²SCAN", "program": "dft", "energy_above_hull_meV_per_atom": 0, "magnetic_order": "none"}, "notes_on_the_results": {"notes": ["Without the coupling, the valence edge at the zone-boundary point k = (0, 0.5, 1) has three levels within 499 meV. With it, the second pair of levels there lies 554 meV lower than the first, and the third 902 meV lower. The closest fit to one threefold level has a split-off energy of 630 meV, with the reverse of the coupling's sign in p orbitals. That doesn't count as a value, since levels so far apart may be unrelated, and fit by chance.", "Without the coupling, the conduction edge isn't a threefold level that lies clear of the other bands, so it gets no split-off energy."]}, "run_times": {"this_property": ["r²SCAN+SOC single point with band energies (8 atoms, 98 k-points, with a search for the band edges): 18 s on 16 vCPUs (AMD EPYC)."]}}